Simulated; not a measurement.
{"formula": "CeNiAs", "space_group": "P-6m2", "property": "surface energy and work function", "of": {"face": "(0 0 0 1)", "termination": "half a plane of Ce, with NiAs at 2.01 Å beneath it as cut"}, "method": {"name": "r²SCAN on a slab", "program": "dft", "known_error": "In our r²SCAN tests on four faces of Fe and Ni, work functions were 0.25 to 1.0 eV too low, and Fe's mean surface energy matched measurement; other magnets' are untested."}, "notes": ["The slab was started in the crystal's magnetic order, and no other was tried at the face.", "Its f electrons can settle in other orbitals than the crystal's, which isn't checked directly. In our tests that moved a metal's surface energy by about 0.1 J/m², and made an oxide's far too high.", "The surface stress is rough: in our test on one face of a metal, it went from 0.8 to 1.9 N/m with the mesh and the thickness.", "The moments are sizes, for each element's outermost atoms, however deep those lie. Each is within a sphere whose radius is about 0.4 of its atom's shortest bond, so a change in that bond at the face changes the value by that alone.", "The cut leaves half of one plane on each side, and a face that ends in a whole plane can have very different values.", "The cut breaks 20.7 Ce–As (3.10 Å) and 20.7 Ce–Ni (3.10 Å) bonds per nm², for the two new faces together.", "The slab is bare and stoichiometric. A learned potential (PET-OMat) chose its cut and starting positions, from which r²SCAN relaxed it. A reconstruction may have been missed, and no other thickness was tried.", "The remaining notes are on the crystal's structure and ground state.", "A real form can lie above another if it is made at high pressure or temperature. DFT can also misrank two forms, as r²SCAN puts rutile above anatase, and hcp Co above bcc.", "r²SCAN leaves the 4f electron of trivalent Ce at the Fermi level, which can make an insulator a metal. A partly filled 4f shell has several states in r²SCAN, and a calculation can end in one that is up to 0.1 eV per atom above the lowest.", "r²SCAN can give a metal moments that are too large, or that the real one lacks, and can choose the wrong order."], "caution": "Some of these results are doubtful; see the notes after them.", "values": {"surface_energy_J_per_m2": 1.42, "work_function_eV": 2.23, "tensile_surface_stress_averaged_over_directions_N_per_m": -0.6, "outer_atoms_move_out_from_slab_middle_A": {"Ce": -0.36}, "moment_within_spheres_of_topmost_atoms_μB": {"Ce": 1.05}, "their_moment_within_spheres_in_the_crystal_μB": {"Ce": 0.88}}, "structure": {"cell": {"a": 4.095, "c": 4.021}, "sites": [["Ce", "1a", 0, 0, 0], ["Ni", "1d", "1/3", "2/3", 0.5], ["As", "1f", "2/3", "1/3", 0.5]], "relaxed_in": "r²SCAN", "starting_structure": "a calculated one from the Materials Project", "slab": {"atoms": 24, "thickness_A": 16.1, "surface_cell": {"a": 4.09, "b": 7.09, "gamma": 90.0}}}, "ground_state": {"method": "r²SCAN", "program": "dft", "energy_above_hull_meV_per_atom": 40, "magnetic_order": "ferromagnetic"}, "notes_on_the_results": {"notes": ["Those differ slightly, which adds to the error of any difference between the runs, and can by itself fail a check.", "Another cut of this face gives 1.58 J/m², as the mean of its two sides.", "The remaining notes are on the crystal's structure and ground state.", "Another structure of this formula, one built by analogy with a form of CePdAs, in space group P6_3/mmc, lies 14 meV per atom below the crystal."]}, "run_times": {"this_property": ["The learned potential PET-OMat, first guess at the structure, which DFT may not use (3 atoms): 10 s on 4 vCPUs (AMD EPYC).", "The learned potential PET-OMat, screening and relaxations of candidate slabs, 3 runs (at most 96 atoms): from 23 s (1 face) to 1.7 min (12 faces) on 16 vCPUs (AMD EPYC), summing to 2.7 min.", "r²SCAN relaxation in a fixed cell, 2 runs (spin-polarised, cell with vacuum): 70 s (12 atoms, 81 k-points, 6 steps) and 2.5 min (24 atoms, 54 k-points, 5 steps) on 16 vCPUs (AMD EPYC).", "r²SCAN single point, 4 runs (spin-polarised): from 44 s (12 atoms, 196 k-points, cell with vacuum) to 3.1 min (24 atoms, 112 k-points, cell with vacuum) on 16 vCPUs (AMD EPYC), summing to 7.4 min.", "r²SCAN relaxation in a fixed cell (12 atoms, 81 k-points, spin-polarised, cell with vacuum, 5 steps): 4.0 min on 16 vCPUs (AMD EPYC).", "r²SCAN relaxation in a fixed cell (24 atoms, 45 k-points, spin-polarised, cell with vacuum, 7 steps): 62 min on 32 vCPUs (AMD EPYC).", "r²SCAN single point, 2 runs (spin-polarised): 1.8 min (3 atoms, 3,332 k-points) and 16 min (6 atoms, 1,862 k-points) on 4 vCPUs (AMD EPYC).", "r²SCAN single point (6 atoms, 1,904 k-points, spin-polarised): 3.0 min on 16 vCPUs (AMD EPYC).", "r²SCAN single point (24 atoms, 98 k-points, spin-polarised, cell with vacuum): 57 min on 32 vCPUs (Intel Xeon).", "r²SCAN relaxation in a fixed cell, with its SCF unconverged (24 atoms, 45 k-points, spin-polarised, cell with vacuum): 14 min on 16 vCPUs (AMD EPYC).", "r²SCAN single point, with its SCF unconverged (24 atoms, 98 k-points, spin-polarised, cell with vacuum): 37 min on 16 vCPUs (AMD EPYC).", "Together these used 84 vCPU-hours.", "These runs were for 4 cuts of its faces together."]}}